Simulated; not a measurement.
{"formula": "TmOI", "space_group": "P4/nmm", "property": "point defect", "of": {"defect": "O vacancy"}, "method": {"name": "r²SCAN+rVV10 supercell at one k-point, searched from several starting structures in PBEsol, corrected for its size, and set against HSE06's band edges", "program": "VASP 6.6.1, with our DFT code for the band edges and the permittivity, and pydefect 0.10.1 for the correction", "known_error": "Seven anion vacancies' levels were 0.6 eV from measured ones on average; formation energies were 0.5 eV off for Schottky and Frenkel pairs, nearly all in halides, and a like calculation of neutral oxygen vacancies was 0.8 eV off."}, "notes": ["Charges from +2 to 0 were calculated, in a supercell of 48 atoms whose images lie 10.9 Å apart. There, at one mean-value k-point, away from Γ, VASP relaxed six defect structures with PBEsol, and then, with r²SCAN+rVV10, the best at each charge that the defect held. A relaxation stops, often at its first step in the second functional, once it is predicted to gain under 4 meV more in the first or 8 meV in the second, and that gain is counted. One that runs out of steps may have up to 50 meV left. The size correction (after Kumagai and Oba) uses a static permittivity of 5.8 to 15.6 by axis.", "The competing phases have Tm only as trivalent, so a real phase with another valence could raise the defect's least cost.", "The remaining notes are on the crystal's structure and ground state.", "Tm is calculated as trivalent, with its 4f electrons held in the core, so their moment and levels are left out. Its PAW file is pslibrary's, regenerated with an added f projector that was set by agreement with VASP.", "Tm's empty 4f level may really lie below the conduction band, and narrow the gap.", "The gap in r²SCAN+rVV10 is usually too narrow, unless a real 4f level lies inside it.", "With spin–orbit coupling a gap in r²SCAN+rVV10 is usually too narrow, so it needn't be nearer the real one than the gap without.", "The ground state's values with spin–orbit coupling are our DFT code's without it, plus the changes that VASP finds in r²SCAN, since our DFT code can't add it with our PAW files that hold 4f electrons in the core."], "caution": "Some of these results are doubtful; see the notes after them.", "values": {"host_band_gap_eV": 4.27, "stable_charges": [2, 1, 0], "further_charges_may_be_stable": true, "transition_levels": [{"charges": "+2/+1", "above_valence_band_eV": 1.4, "below_conduction_band_eV": 2.87}, {"charges": "+1/0", "above_valence_band_eV": 2.46, "below_conduction_band_eV": 1.81}], "formation_energy_with_fermi_level_at_valence_band_top_eV": {"+2": -3.77, "+1": -2.37, "0": 0.09}, "formation_energy_with_fermi_level_in_mid_gap_eV": -0.23, "growth_for_these_energies": {"favours_the_defect": "most", "chemical_potentials_from_elements_at_0_K_eV": {"O": -7.16}, "in_equilibrium_with": ["elemental Tm", "solid TmI₃ (structure by analogy)"]}, "opposite_growth": {"chemical_potentials_from_elements_at_0_K_eV": {"O": -3.91}, "in_equilibrium_with": ["I₂ gas at 1000 K and 1 bar", "solid Tm₂O₃ from the Materials Project"], "adds_to_formation_energy_eV": 3.25}, "unpaired_electrons": {"+2": 0, "+1": 1, "0": 0}, "capture_of_a_carrier": {"charge_before": 0, "captures": "hole", "zero_phonon_line_eV": 2.46, "relaxation_energy_eV": 0.63, "mean_phonon_energy_meV": 38, "huang_rhys_factor": 16.3, "classical_barrier_to_nonradiative_capture_eV": 1.33, "emission_peak_if_radiative_eV": 1.83, "emission_width_at_300_K_eV": 0.46}}, "structure": {"origin_choice": 2, "cell": {"a": 3.85, "c": 9.156}, "sites": [["Tm", "2c", 0.25, 0.25, 0.1155], ["O", "2a", 0.75, 0.25, 0], ["I", "2c", 0.25, 0.25, 0.6786]], "relaxed_in": "r²SCAN+rVV10", "starting_structure": "a measured one from the Crystallography Open Database"}, "ground_state": {"method": "r²SCAN+rVV10", "program": "our DFT code", "energy_above_hull_meV_per_atom": 0, "magnetic_order_without_4f_moments": "none"}, "notes_on_the_results": {"notes": ["Aligned by the mean electrostatic potential, HSE06's valence-band top lies 0.34 eV below r²SCAN+rVV10's, and its conduction-band bottom 0.23 eV above r²SCAN+rVV10's, whose gap is 3.70 eV with the supercell's settings. These values leave out spin–orbit coupling, which narrows the ground state's gap by 0.22 eV. The 4f electrons of Tm are held in the core, so any band edge, level or trapping that they would bring is left out. Unless it is said below, a deep level stays put while those edges move, so its depth changes by that edge's shift.", "At a charge of +2, its 4 nearest Tm (at first 2.20 Å away) move about 0.25 Å outwards. At a charge of +1, with one unpaired electron and 81% of the atoms' spin on four Tm, its 4 nearest Tm (at first 2.20 Å away) move about 0.1 Å outwards. At a charge of 0, its 4 nearest Tm (at first 2.20 Å away) move by under 0.05 Å on average.", "At a charge of 0 the defect can capture a hole from the valence-band top, which frees 2.46 eV. The atoms then move, by 2.9 amu^½ Å in mass-weighted distance, and give 0.63 eV to phonons, so the emission peaks at 1.83 eV. Of that relaxation, 0.24 eV is the correction for the cell's size, mostly for the ions' polarisation beyond it. The motion and its forces are only those within the cell. By the forces that set off that motion, the phonons' mean energy is 38 meV, and so the Huang–Rhys factor is 16. That makes the band 0.37 eV wide at half its height in the cold, and 0.46 eV at 300 K. The two states' parabolas cross 1.3 eV up, which is the classical barrier to capture without light. Any error in HSE06's gap passes into these energies. Stiff modes rule the phonons' mean energy, so the Huang–Rhys factor is a lower bound. The hole is taken from its band's edge, though by this method it first traps itself in this crystal, by perhaps 0.25 eV, which would lower the zero-phonon line by as much. In our tests in GaN, this method's emission peaks were 0.15 to 0.9 eV too low.", "No run was made at a negative charge, since the search stops where PBEsol shows no level of the defect's own for more electrons, so such a state isn't ruled out.", "I₂ and O₂ are taken as no richer than at 1000 K and 1 bar, and all else is at 0 K. With the Fermi level less than 2.37 eV above the valence-band top its energy is below zero, so it would form until it had pushed the Fermi level back.", "HSE06 often makes so wide a gap too narrow, by a few tenths of an eV or, in the widest, by over 2 eV, so levels may lie further from one edge or both than is given, and one just inside the true gap may be missed. The edges' error also passes into the formation energies of charged states, and of those with a shallow or localised carrier.", "The remaining notes are on the crystal's structure and ground state.", "Learned potentials relaxed some other structures of this formula and put them higher, and DFT didn't calculate them, so one may still be lower.", "The ground state's band edges weren't searched for again with spin–orbit coupling, so its gap with that may be too wide."]}, "run_times": {"this_property": ["Our DFT code, r²SCAN single point, 2 runs (6 atoms): 8 s (294 k-points) and 10 s (72 k-points) on 4 vCPUs (Intel Xeon).", "Our DFT code, r²SCAN single point with band energies, 3 runs (6 atoms): from 6 s (72 k-points, bands at 13 k-points) to 8 s (72 k-points, bands at 65 k-points) on 4 vCPUs (Intel Xeon), summing to 20 s.", "Our DFT code, HSE06 single point with band energies (6 atoms, 36 k-points, bands at 1 k-point): 10 s on 16 vCPUs (AMD EPYC).", "Our DFT code, r²SCAN DFPT Γ-point phonons, permittivity and Born charges with their ground state (6 atoms, 72 k-points, 480-point k-mesh for the field's response in a reduced basis, 1,536-point k-mesh for the sum of the electric susceptibility): 11 min on 4 vCPUs (Intel Xeon).", "pydefect, finite-size charge corrections, 8 runs: 1 to 3 s each on 4 vCPUs, summing to 14 s.", "Its runs, timed or not, include those on the perfect crystal, and any on an element, but not those behind its hull of competing phases."]}}